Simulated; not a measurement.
{"film": "amorphous Ga–Zn oxide (Ga:Zn = 2:1)", "defect": "a proton", "series": "Protons in whole cells of amorphous In–Ga–Zn oxides, from film to film", "method": "Plane-wave PAW DFT in our DFT code, at the one k-point (¼, ¼, ¼) and at the film's own fixed lattice. r²SCAN found the structures, with the middle of a smooth cutoff at 330 eV in the searches and then at 540 eV. HSE06, DD-PBE0 and HISS are single points at those structures, at 510 eV. DD-PBE0 has 1/ε∞ = 0.313 of exact exchange, by the film's calculated ε∞, and HISS is a double range-separated hybrid. An even number of electrons was relaxed without spin, and then tested for a lower magnetic state in r²SCAN, but not in the hybrids. \"HSE06, relaxed\" has each structure converged again in HSE06. The search alone was at the k-point (½, ½, ½). A site is named by the metals about its O in the perfect film. The proton was relaxed from three starts on every O, and from more on the lower ones, with no anneal of the film. The hydride was relaxed in holes throughout the cell, and again about the lowest. A minimum or a hop wasn't kept if its atoms that move over 0.5 Å are 20 or more, and form a chain across the cell, and so join their own images. A glass can relax for good when it's disturbed. So at low or limiting minima the defect was undone and the film relaxed, and any gain of over 0.05 eV was added back there, and at each minimum that is nearer to that film than to the first. That test can miss a gain, so a low site may still owe some of its depth to one. It can also find a gain that a form hadn't taken, which puts that form too high. H⁻ was also searched at a few single sites of the same cell, at (¼, ¼, ¼) and with its hops. The lowest of those forms count too where, after tests for a chain and for a gain, they lie clearly under the others in r²SCAN or in a hybrid's single point. At −1, H was also searched throughout the cell as a hydroxyl beside two electrons that metals trap, mostly by drawing two metals together as the O between them made way. That search was at (¼, ¼, ¼), and passed over any form whose undoing left the glass itself lower. Each such form has its own correction for images. It had no hops, so how fast it arises is unknown. Hops between those minima were then tried in rounds, the likeliest to carry the flow first, by nudged elastic bands or from guessed saddles, and each saddle was converged and relaxed down both sides. It gets the lesser of their gains, and lies no lower than either. A converged elastic band also joins its own ends, at its top, and a low one that failed to was run longer, with twice the images. A band can step over a narrow saddle or a gain, or pass through a minimum or a hop that spans the cell, and so may join its ends too low. The search paired only minima whose O lie within 3.5 Å in the perfect film, and tried at most two hops between two O. But the film can shift two O together, so a last stage also allowed pairs whose O lie further apart, and any hop that was guessed to be low. It tried those that were likely to lower the way across, in up to six rounds. The long-range barrier is the top of the lowest way that was found from a site to its own periodic image, over the cell's lowest site, without the zero-point energy. The diffusivity D is that of one defect in equilibrium on the whole periodic network, as the mean of three axes. The search aims at the lowest way in any direction, so D is often that of one channel, which repeats from cell to cell. Rates are from harmonic transition-state theory with quantum modes and no thermal expansion, times Skodje and Truhlar's tunnelling factor for a parabolic barrier. A prefactor is one saddle's rate divided by exp(−barrier/kT), so it includes the zero-point energy, which the barrier leaves out. Every method's rate has r²SCAN's prefactor, in which any other mode within 15 cm⁻¹ of zero counts as 15. The modes are the whole cell's, at the search's settings. A site's share of the time includes its vibrations' free energy, and a rate from the lowest site counts only for that site's share. Only the sites and saddles that matter most were converged at 540 eV, and have their own hybrids and modes. The rest keep the search's energies, moved as those moved on average, though a hybrid can reorder them by a few tenths of an eV. A linear fit of ours, of the hybrids' energies to interatomic distances, then picked any further minima of charge +1 that a hybrid might put under the lowest, and up to three of those were converged too. One was passed over if it lay in another relaxed film, or if its own or a neighbour's undoing showed a gain in r²SCAN, or by that fit one of over half its depth in a hybrid. No value is the fit's. It also picked saddles to converge, where their assumed heights made a hybrid's way across seem too low or too high. A step's free energy is never taken as lower than that of either end. Where unconverged minima more than halved D in that way, the weightiest were converged too. A missed hop would make D too low, and a missed deeper site too high. A real film also has rarer and deeper sites than one cell, and other defects that trap, so fewer defects should move more slowly there. A formation energy has the Fermi level at the same method's conduction edge, with the atoms at rest, counts O from ½O₂ and H from ½H₂, and has Kumagai and Oba's correction for a charge's images, as the mean over the cell's converged structures at that charge. The level is the Fermi level at which the lowest forms that were found at the two charges tie, wherever they lie in the cell. It's counted from that edge, so one in the gap is negative. D at the edge is for the Fermi level at the conduction edge, if the proton freely becomes the cell's lowest hydride or, where that was searched, its lowest hydroxyl beside two trapped electrons, which are assumed not to move. It counts H's own three modes in each. A hydride can in fact hop, which may raise it by several decades where the (+1/−1) level is in the gap, while a lower form at −1 would lower it. In, Ga and Zn count as bonded to O within 2.65, 2.35 and 2.5 Å, and to H within 2.45, 2.2 and 2.25. A bond to O is broken or made if it passes that by 0.15 Å on both sides. Each quantity is over those cells that have it. In 2 of the cells a low site came from another search, and is taken to be in equilibrium with the rest, though no hop joins it to the network.", "film's_making": "The film is modelled by 8 cubic, periodic and stoichiometric cells of 168 atoms, with no surface and no hydrogen of their own. A learned potential cooled each from a melt, at 10 K/ps from 1,900 to 700 K, at no pressure. r²SCAN relaxed the cells to zero pressure, though a cube keeps a shear stress of about 1 GPa, and aged them: it put a vacancy (neutral, and +2) or a proton at each O, or a hydride beside each metal atom, relaxed, undid that and relaxed again, and kept any form that was over 0.04 eV lower with no O–O or metal–metal bond. A wider search can still find lower ones. A sputtered or ALD film isn't made so, and its structure may differ.", "known_errors": {"sites": "In six cells of different compositions, r²SCAN's search for the proton went on with more starts at every O and about 70% more hops, which lowered the lowest site in one, by 0.06 eV. An anneal by a learned potential, of 32 ps at up to 900 K, then led to a deeper site in two, by 0.12 and 0.18 eV (9 and 15% of the long-range barrier), or in all six, by up to 0.5, if changes that span the cell count. None of those cells was of lowered density. Some of a site's depth in a hybrid may be a gain of the film's that r²SCAN lacks. The remaining tests were of defects at single sites in such films. Forms in five compositions were relaxed again in cells eight times as large, in r²SCAN at the lower cutoff and with no new search. Some bare vacancies then gave their electrons to the band, and fell by 0.4 to 1.5 eV (30% of r²SCAN's gap or more), so the small cell can hold forms that a film wouldn't. They were all three neutral ones whose filled level lay within 0.3 eV of the conduction edge, three of 13 from there to 0.7, and seven of nine at +1 within 0.6, but none of 13 deeper forms. With electrons kept at the defect, 39 levels moved by 0.05 eV (root mean square; 4% of that gap), and 81 formation energies by 0.06, but 20 others, in which more than five atoms move over 0.5 Å, by 0.18 (15%). At the same structures, 16 r²SCAN levels differed in VASP by 0.04 eV, and 40 formation energies by 0.07 (root mean squares; 3 and 5% of the gap). From each method's conduction edge, 29 levels lay on average 0.57 eV higher in r²SCAN than in the RPA with G₀W₀'s edge, and 0.40 higher in HSE06 (19 and 14% of G₀W₀'s gap). DD-PBE0's and HISS's differed from the RPA's by 2 and 5% of it (root mean squares), though their gaps are 17% wider. Those tests were made before the hydroxyl was searched at −1. With about twice the starts its energy stayed within 0.05 eV at 17 of 24 sites, fell at six, by up to 0.3 eV (about 25% of r²SCAN's gap), and rose at one, by 0.4. A site then also starts from the whole cell's other minima, which lowered about one in eight, by a median of 0.3 eV and up to 1.2. Others may be missed by as much. In cells eight times as large, 20 forms with two electrons trapped beside one H were relaxed again too. Five of the nine whose filled level lay over r²SCAN's conduction edge or within 0.3 eV of it gave them to the band, but none of 11 deeper ones. With their electrons kept, their levels moved by 0.05 eV (root mean square; 3% of r²SCAN's gap). With the hydroxyl, 13 r²SCAN levels differed in VASP by 0.02 eV (2% of the gap), and 11 lay on average 0.57 eV over the RPA's, HSE06's 0.36 over, DD-PBE0's 0.04 under and HISS's 0.06 over (19, 12, 1 and 2% of G₀W₀'s gap). The correction for images puts its whole charge at the H, which by a model of two point charges lowers its level by about 0.02 eV.", "diffusion": "In six cells of different compositions, r²SCAN's search went on with more starts at every O and about 70% more hops, but within its limits on which minima it pairs. That moved the barrier by at most 0.04 eV (3%), and D at 300 °C by at most 0.4 of a decade. An anneal by a learned potential, of 32 ps at up to 900 K, then led to a deeper site in two, by 0.12 and 0.18 eV (9 and 15% of the barrier, and about a decade in D), or in all six, by up to 0.5, if changes that span the cell count. In 14 cells the lowest site and the two weightiest saddles were converged again in a cell eight times as large, in r²SCAN at the lower cutoff and with no new search. The heights of 27 saddles moved by 0.12 eV (root mean square; 9% of the mean barrier), and by up to 0.3, while 1 didn't converge. None of those cells was of lowered density. Some of a site's depth in a hybrid may be a gain of the film's that r²SCAN lacks. The remaining tests were of single hops in such films. At the full cutoff and with opposite finite differences, 12 hops' r²SCAN prefactors moved by 0.08 of a decade (root mean square; 20%), but the harmonic approximation itself wasn't tested. At the same structures, 31 r²SCAN barriers differed in VASP by 0.05 eV (root mean square; 6%). Against the RPA at the same structures, 36 barriers of defects with H were on average 12% lower in r²SCAN, and 7 to 8% in HSE06 and DD-PBE0, while HISS's scattered by 12%. For 24 of bare vacancies, the root mean square difference was 5% in HSE06 and DD-PBE0, 10% in r²SCAN and 14% in HISS."}, "lab_check": {"sites": "We found no measured thermodynamic level or formation energy of this defect in an amorphous film, so those and their trends with composition are unchecked. r²SCAN and HSE06 make H a shallow donor in crystalline ZnO, In₂O₃ and β-Ga₂O₃, as H or muonium is observed to be, while DD-PBE0 and HISS put its (+1/−1) level 0.3 eV under β-Ga₂O₃'s conduction edge. In dense amorphous InGaZnO₄ each method makes the lowest H⁺ stabler than the lowest H⁻ up to the conduction edge, in all eight cells, and in HSE06 no neutral atom was stable at any of 58 sites, as measured carriers and muons imply. A hydroxyl beside two trapped electrons, which was searched after that check, is stabler than the cell's lowest H⁺ at the edge in one of them in DD-PBE0 and HISS, and in none in r²SCAN or HSE06. With no bar set, H⁻'s filled level there (at the 50 or so sites where it stood out from the valence band) was on average 27% shallower in HSE06 than a measured state that grows with H but may be OH's, and 3 to 6% deeper in HISS and DD-PBE0. Five of hydrogen's harmonic wavenumbers in crystalline ZnO and In₂O₃ were 5.3% from measured ones in r²SCAN (root mean square, with the stretches' anharmonicity taken out), which just misses our bar of 5%. HSE06's gap of amorphous InGaZnO₄ is 21% under measured ones, and DD-PBE0's and HISS's are 8 to 9% over.", "diffusion": "For H⁺ in crystalline In₂O₃, HSE06's diffusivity at 450 °C was 6 times the measured one, within our bar of 30 times, but its activation energy was 44% (0.21 eV) too high, which misses our bar of 25%. In amorphous InGaZnO₄, HSE06's diffusivity (a geometric mean of eight cells) was off from four measured ones by a factor of 12 (from the logarithms' root mean square), within the bar of 30, being about 12 times too low at 100 °C and 19 times too high at 400. Its activation energy was 54% (0.44 eV) over the slope through those four, which misses the bar of 25%, and the other methods' were 46 to 68% over. The search was widened after the first comparison, in which HSE06 had a factor of 14 and 61%. The four are from one study, by way of a later paper's figure, of films rich in H whose ratio we took to be 1:1:1, and don't lie on one line: deuterium's slope up to 200 °C is 0.89 eV, and H's from 300 °C is 1.29. In crystalline ZnO, where we set no bar as measured slopes disagree, HSE06's diffusivity at 300 °C was about 85 times two measured ones, which traps may lower. Models of films' anneals and transistors' drift that were built on like calculations have missed their tests against measurements."}, "density_g/cm³": 5.08, "cells": 8, "the level (+1/−1) between a cell's lowest forms, with H⁻ alone at −1, from the conduction edge, in eV": {"cells": 8, "mean": {"r²SCAN": 0.4, "HSE06": 0.19, "DD-PBE0": -0.36, "HISS": -0.15, "HSE06, relaxed": 0.16}, "standard_deviation": {"r²SCAN": 0.21, "HSE06": 0.21, "DD-PBE0": 0.21, "HISS": 0.21, "HSE06, relaxed": 0.21}, "least": {"r²SCAN": -0.04, "HSE06": -0.27, "DD-PBE0": -0.82, "HISS": -0.6, "HSE06, relaxed": -0.29}, "most": {"r²SCAN": 0.59, "HSE06": 0.41, "DD-PBE0": -0.1, "HISS": 0.13, "HSE06, relaxed": 0.39}}, "the level (+1/−1) between a cell's lowest forms, with the lower of H⁻ and a hydroxyl beside two trapped electrons, from the conduction edge, in eV": {"cells": 8, "mean": {"r²SCAN": 0.29, "HSE06": 0.06, "DD-PBE0": -0.46, "HISS": -0.23, "HSE06, relaxed": 0.04}, "standard_deviation": {"r²SCAN": 0.16, "HSE06": 0.17, "DD-PBE0": 0.19, "HISS": 0.19, "HSE06, relaxed": 0.17}, "least": {"r²SCAN": -0.04, "HSE06": -0.27, "DD-PBE0": -0.82, "HISS": -0.6, "HSE06, relaxed": -0.29}, "most": {"r²SCAN": 0.46, "HSE06": 0.27, "DD-PBE0": -0.23, "HISS": 0.03, "HSE06, relaxed": 0.24}}, "a cell's lowest formation energy at charge +1, with the Fermi level at the conduction edge, in eV": {"cells": 8, "mean": {"r²SCAN": -0.6, "HSE06": -0.36, "DD-PBE0": 0.15, "HISS": -0.11, "HSE06, relaxed": -0.34}, "standard_deviation": {"r²SCAN": 0.17, "HSE06": 0.18, "DD-PBE0": 0.19, "HISS": 0.22, "HSE06, relaxed": 0.17}, "least": {"r²SCAN": -0.78, "HSE06": -0.61, "DD-PBE0": -0.16, "HISS": -0.46, "HSE06, relaxed": -0.59}, "most": {"r²SCAN": -0.37, "HSE06": -0.14, "DD-PBE0": 0.39, "HISS": 0.15, "HSE06, relaxed": -0.12}}, "a cell's lowest formation energy at charge −1 as H⁻, with the Fermi level at the conduction edge, in eV": {"cells": 8, "mean": {"r²SCAN": 0.21, "HSE06": 0.01, "DD-PBE0": -0.57, "HISS": -0.41, "HSE06, relaxed": -0.01}, "standard_deviation": {"r²SCAN": 0.32, "HSE06": 0.32, "DD-PBE0": 0.32, "HISS": 0.32, "HSE06, relaxed": 0.33}, "least": {"r²SCAN": -0.44, "HSE06": -0.68, "DD-PBE0": -1.26, "HISS": -1.08, "HSE06, relaxed": -0.7}, "most": {"r²SCAN": 0.68, "HSE06": 0.45, "DD-PBE0": -0.14, "HISS": 0.04, "HSE06, relaxed": 0.43}}, "the long-range barrier at charge +1, in eV": {"cells": 8, "mean": {"r²SCAN": 1.25, "HSE06": 1.3, "DD-PBE0": 1.37, "HISS": 1.49, "HSE06, relaxed": 1.3}, "standard_deviation": {"r²SCAN": 0.13, "HSE06": 0.16, "DD-PBE0": 0.18, "HISS": 0.21, "HSE06, relaxed": 0.16}, "least": {"r²SCAN": 1.07, "HSE06": 1.08, "DD-PBE0": 1.17, "HISS": 1.23, "HSE06, relaxed": 1.09}, "most": {"r²SCAN": 1.39, "HSE06": 1.54, "DD-PBE0": 1.69, "HISS": 1.82, "HSE06, relaxed": 1.54}}, "D's activation energy from 100 to 400 °C, in eV": {"cells": 8, "mean": {"r²SCAN": 1.17, "HSE06": 1.19, "DD-PBE0": 1.24, "HISS": 1.37, "HSE06, relaxed": 1.19}, "standard_deviation": {"r²SCAN": 0.12, "HSE06": 0.14, "DD-PBE0": 0.16, "HISS": 0.24, "HSE06, relaxed": 0.13}, "least": {"r²SCAN": 1.04, "HSE06": 1.02, "DD-PBE0": 1.01, "HISS": 1.07, "HSE06, relaxed": 1.02}, "most": {"r²SCAN": 1.37, "HSE06": 1.43, "DD-PBE0": 1.43, "HISS": 1.72, "HSE06, relaxed": 1.41}}, "the formation energy at charge +1 at the top of the lowest way of hops across a cell, with the Fermi level at the conduction edge, in eV": {"cells": 8, "mean": {"r²SCAN": 0.66, "HSE06": 0.94, "DD-PBE0": 1.52, "HISS": 1.38, "HSE06, relaxed": 0.97}, "standard_deviation": {"r²SCAN": 0.17, "HSE06": 0.19, "DD-PBE0": 0.2, "HISS": 0.2, "HSE06, relaxed": 0.18}, "least": {"r²SCAN": 0.42, "HSE06": 0.67, "DD-PBE0": 1.2, "HISS": 1.03, "HSE06, relaxed": 0.69}, "most": {"r²SCAN": 0.86, "HSE06": 1.17, "DD-PBE0": 1.74, "HISS": 1.58, "HSE06, relaxed": 1.19}}, "log10 of D, in cm²/s, at 100 °C": {"cells": 8, "mean": {"r²SCAN": -17.4, "HSE06": -17.7, "DD-PBE0": -18.1, "HISS": -19.5, "HSE06, relaxed": -17.6}, "standard_deviation": {"r²SCAN": 1.2, "HSE06": 1.3, "DD-PBE0": 1.5, "HISS": 2.2, "HSE06, relaxed": 1.3}}, "log10 of D, in cm²/s, at 200 °C": {"cells": 8, "mean": {"r²SCAN": -14.0, "HSE06": -14.2, "DD-PBE0": -14.5, "HISS": -15.6, "HSE06, relaxed": -14.2}, "standard_deviation": {"r²SCAN": 0.8, "HSE06": 0.9, "DD-PBE0": 1.0, "HISS": 1.6, "HSE06, relaxed": 0.9}}, "log10 of D, in cm²/s, at 300 °C": {"cells": 8, "mean": {"r²SCAN": -11.8, "HSE06": -12.0, "DD-PBE0": -12.2, "HISS": -13.1, "HSE06, relaxed": -12.0}, "standard_deviation": {"r²SCAN": 0.6, "HSE06": 0.7, "DD-PBE0": 0.8, "HISS": 1.1, "HSE06, relaxed": 0.7}}, "log10 of D, in cm²/s, at 400 °C": {"cells": 8, "mean": {"r²SCAN": -10.3, "HSE06": -10.5, "DD-PBE0": -10.7, "HISS": -11.3, "HSE06, relaxed": -10.4}, "standard_deviation": {"r²SCAN": 0.5, "HSE06": 0.6, "DD-PBE0": 0.6, "HISS": 0.8, "HSE06, relaxed": 0.6}}, "log10 of D at the edge, in cm²/s, at 100 °C": {"cells": 8, "mean": {"r²SCAN": -17.5, "HSE06": -18.7, "DD-PBE0": -31.0, "HISS": -26.5, "HSE06, relaxed": -18.9}, "standard_deviation": {"r²SCAN": 1.3, "HSE06": 2.8, "DD-PBE0": 4.3, "HISS": 4.6, "HSE06, relaxed": 3.0}}, "log10 of D at the edge, in cm²/s, at 200 °C": {"cells": 8, "mean": {"r²SCAN": -14.1, "HSE06": -15.0, "DD-PBE0": -24.7, "HISS": -21.1, "HSE06, relaxed": -15.2}, "standard_deviation": {"r²SCAN": 0.9, "HSE06": 2.2, "DD-PBE0": 3.3, "HISS": 3.5, "HSE06, relaxed": 2.3}}, "log10 of D at the edge, in cm²/s, at 300 °C": {"cells": 8, "mean": {"r²SCAN": -11.9, "HSE06": -12.7, "DD-PBE0": -20.5, "HISS": -17.6, "HSE06, relaxed": -12.8}, "standard_deviation": {"r²SCAN": 0.7, "HSE06": 1.7, "DD-PBE0": 2.7, "HISS": 2.8, "HSE06, relaxed": 1.9}}, "log10 of D at the edge, in cm²/s, at 400 °C": {"cells": 8, "mean": {"r²SCAN": -10.4, "HSE06": -11.0, "DD-PBE0": -17.6, "HISS": -15.1, "HSE06, relaxed": -11.1}, "standard_deviation": {"r²SCAN": 0.5, "HSE06": 1.4, "DD-PBE0": 2.3, "HISS": 2.4, "HSE06, relaxed": 1.5}}, "r²SCAN's_energy_at_charge_+1,_over_its_cell's_mean,_by_the_metals_about_the_O_eV": {"GaZn2": "-0.38, with a standard deviation of 0.28 over 86 sites", "Ga2": "-0.36, with a standard deviation of 0.25 over 15 sites", "GaZn3": "-0.10, with a standard deviation of 0.41 over 32 sites", "Ga2Zn": "0.01, with a standard deviation of 0.35 over 352 sites", "Ga2Zn2": "0.12, with a standard deviation of 0.40 over 61 sites", "Ga3": "0.16, with a standard deviation of 0.41 over 181 sites", "Ga3Zn": "0.26, with a standard deviation of 0.37 over 21 sites"}}